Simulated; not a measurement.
{"formula": "K3Ba2WO6", "space_group": "P-1", "property": "band gap", "method": {"name": "HSE06, without phonons or spin–orbit coupling", "program": "dft", "known_error": "In our one test on a magnet of a 4d or 5d metal HSE06's gap was about 2 eV wider than the measured one, and in 44 magnetic insulators of 3d metals it missed by 0.7 eV on average."}, "notes": ["The least direct gap is taken within one spin.", "HSE06's band edges were sought on its k-mesh, at points where the ground state's bands lie at or near their edges, and where its own levels pointed to a narrower gap. So a place that symmetry doesn't fix is usually taken from those bands, and is only rough.", "Spin–orbit coupling, which is left out, may change this gap.", "An atomic sphere holds only a third to three quarters of a 4d or 5d ion's spin.", "Coordinates of k are in the reciprocal axes of the conventional cell.", "The remaining notes are on the crystal's structure and ground state.", "The gap in r²SCAN+U may be too narrow, but a U on Mo or W can also open a gap in a crystal that is really a metal.", "The magnetic orders were compared without spin–orbit coupling, which is strong on W, and can change which is lowest.", "r²SCAN+U can choose the wrong magnetic order, or give one to a crystal that really has none.", "A U can give moments to a compound with one d electron that really has none, as it does the metal SrVO₃, and VO₂, whose ions really pair.", "With a U, an order of the d orbitals can distort a crystal far more than it really does."], "caution": "Some of these results are doubtful; see the notes after them.", "structure": {"cell": {"a": 6.342, "b": 6.378, "c": 6.454, "alpha": 80.35, "beta": 70.77, "gamma": 60.8}, "sites": [["K", "1a", 0, 0, 0], ["K", "2i", 0.3567, 0.3042, 0.9963], ["Ba", "2i", 0.1695, 0.6666, 0.5005], ["W", "1f", 0.5, 0, 0.5], ["O", "2i", 0.1948, 0.2442, 0.6859], ["O", "2i", 0.2887, 0.0051, 0.3115], ["O", "2i", 0.4357, 0.7308, 0.6954]], "relaxed_in": "r²SCAN+U (U = 3 eV on W)", "starting_structure": "a calculated one from the Alexandria database"}, "values": {"band_gap_eV": 1.08, "gap_type": "between opposite spins", "valence_top_at": "near k = (0.22, 0.11, −0.29)", "conduction_bottom_at": "Γ", "least_direct_gap_eV": 1.22, "least_direct_gap_at": "Γ", "band_gap_with_spin_orbit_eV": null, "sizes_of_the_largest_moments_within_atomic_spheres_μB": {"W": 0.42}}, "ground_state": {"method": "r²SCAN+U", "program": "dft", "energy_above_hull_meV_per_atom": 77, "band_gap_eV": 1.1, "band_gap_with_spin_orbit_eV": 1.09, "magnetic_order": "ferromagnetic", "kind_of_order_is_decided_in_this_method": false}, "notes_on_the_results": {"notes": ["The valence top is in the majority spin, and the conduction bottom in the other.", "HSE06 can hold up moments and open a false gap in a compound of a 4d or 5d metal that is really a metal, as many ruthenates and molybdates are.", "HSE06 with spin–orbit coupling isn't set up here for magnets. The change that the coupling makes in r²SCAN+U would leave a gap of 1.07 eV, but what it does to this partly filled shell there needn't hold in HSE06.", "The remaining notes are on the crystal's structure and ground state.", "The crystal's relaxation began in space group C2/m with 12 atoms in the primitive cell, and didn't keep that symmetry.", "The lowest calculated mixture of competing phases rests on the fitted energy of W, with which that metal's compounds are usually off by 0.1 eV for each of its atoms, and seldom by over 0.3. Alloys and other metal-rich compounds of W are left out in r²SCAN+U, and one of them might lower the mixture.", "The magnetic order is undecided, since the lowest states are too close to rank with confidence."]}, "run_times": {"this_property": ["HSE06 single point with band energies, 2 runs (12 atoms, 48 k-points, bands at 6 k-points, spin-polarised): 50 to 62 s each on 16 vCPUs (Intel Xeon).", "PBEsol+U single point, 2 runs (12 atoms, 18 k-points, spin-polarised): 5 to 6 s each on 4 vCPUs (AMD EPYC).", "PBEsol+U search for the lowest filling of the orbitals (12 atoms, 18 k-points, spin-polarised, light settings): 32 s on 4 vCPUs (AMD EPYC).", "Together these used 33 vCPU-minutes."]}}